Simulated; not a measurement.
{"what": "The least recoil energy that knocks SiF off a surface, as in sputtering and in the ion step of plasma atomic layer etching", "surface": "Si(100)-(2×1), with one H on each dimer atom, then modified (H replaced by F: 8 in the cell, or 6.8 per nm²)", "kick": "It's given to the group SiF, led by its Si, along the outward normal. All its atoms get the same velocity, whereas a real collision usually hits one. Of a recoil of the Si alone, only 60% would be the motion of the group as a whole, so its threshold could be quite different.", "series": "Other records change the material, its ending, the modifier, its coverage, the kicked atoms or the angle.", "method": "Born–Oppenheimer molecular dynamics in plane-wave PAW DFT, with r²SCAN in VASP, a cutoff of 400 eV and no dipole correction. It has a shifted 2×2 mesh, Gaussian smearing of 0.08 eV, whose free energy it follows, and the PAW files F, H and Si.", "search": "The kicked atoms are given one common velocity, and the rest start still, at 0 K. Velocity Verlet moves them on VASP's forces, with no thermostat and a time step that keeps each move under about 0.1 Å. As bonds stretch, the electrons are solved again from spin-polarised starts, and a lower state is taken. A trial near the threshold then goes back to about where that state became the lower. The energy that it still gains is added to the outward motion of the kicked atoms and their ligands. A trial ends once the leading atom has turned back, or has come clear, with whatever it carries, by 2.5 Å more than the covalent radii's sum and at least 4 Å, or by 0.8 Å less once it's over the whole slab and pulled by under 0.2 eV/Å. One that does neither in 1.6 ps or 700 steps, or that nears the slab's next image, counts as not leaving. One that is clear counts as leaving if it has energy to spare. That is its kinetic energy along the normal, less the binding that remains and the numerical drift of the total energy, of which a hot molecule, or one with atoms that weren't kicked, is charged only its rise's share. The binding comes from the slab and the fragment calculated apart, each neutral and as it stands. Kicks are tried until one that takes it off and one that doesn't lie within 6%. That assumes that a stronger kick never does less, which can fail where the atom runs into others or can take them with it. Where that seemed likely, a weaker kick was tried too.", "limits": "This is one site and one direction, and counts only the first flight. What leaves is taken to be neutral, and the electrons stay in their lowest state that was found. Their total spin is free to change, which a real flight may be too quick for, and would then cost more. There are no vibrations, which would spread the threshold, and no spin–orbit coupling, which would lower it for a heavy open-shell atom. It isn't the ion energy at which sputtering begins, since an ion passes on only part of its energy, and that has to be turned outwards.", "check_against_measurements": "Three thresholds in r²SCAN were checked against electron-beam damage. A threshold's largest part is the energy to free an atom, which was checked by 24 elements' cohesive energies, without zero-point or spin–orbit terms. In r²SCAN those are a mean of 0.36 eV (6%) off, and the differences between elements 0.51 eV (25%), of which 94% have the right sign. The three thresholds meet the marks that were set beforehand, but those differences miss theirs, of 20%, so a comparison between elemental solids is rough. Si's own cohesive energy is 4.67 eV, 0.2% over its sublimation enthalpy at 298 K (CODATA, 1989). Its bonds to other elements weren't checked.", "slab": "F₈H₁₆Si₅₆, over 118 Å². The slab was cut from the bulk crystal, with 7 atomic layers and an H-capped back. The lowest 2 layers and their H are held. Of the surface before its modification: This is the flat monohydride, whereas a wafer that was last cleaned in HF is rougher and richer in H. The modified layer is the lowest, in r²SCAN+rVV10 in our DFT code, of those that learned potentials proposed after 10,784 trial structures. A plasma leaves a layer that is less ordered, and often thicker. Its lattice is r²SCAN+rVV10's, from our DFT code. Its free atoms were relaxed in r²SCAN in VASP, to a largest force of 0.03 eV/Å.", "threshold_in_r²SCAN": {"eV": 8.16, "between_eV": [8.02, 8.461], "found": "where the spare energy vanishes, by interpolation", "the_Si_leaves_just_above_it_as": "SiF", "ratio_to_the_frozen_removal_energy": 1.3}, "the_kicked_atoms": {"about": "In r²SCAN, before the kick. Bonds are judged by distance, up to 1.25 times the covalent radii's sum, but none is counted between a compound's cations, and only one for an H on a non-metal. Bader's charges scatter by about 0.1 e between like atoms, and divide a bond between the host's own atoms unreliably.", "kicked_mass_Da": 47.1, "depth_of_the_Si_under_the_highest_atom_Å": 1.51, "bonds_to_the_rest_Å": {"Si–Si": [2.35, 2.35, 2.42]}, "bonds_within_the_group_Å": {"Si–F": [1.61]}, "Bader_charges_e": {"the_kicked_Si": 0.82, "the_whole_group": -0.03, "mean_of_the_atoms_that_hold_it": {"Si": 0.26}}, "the_slab's_gap_on_these_k_points_eV": 1.44}, "frozen_removal_energy": {"about": "The energy to take the kicked atoms far away with every atom frozen, theirs and the slab's, as single points on the r²SCAN structure. The slab and the free atoms are each neutral, and each the lowest that a few starting spins led to. The other methods start from r²SCAN's electronic states, and only rVV10 has long-range dispersion. Nothing relaxes, so it's more than a desorption energy.", "eV": {"r²SCAN": 6.28, "r²SCAN+rVV10": 6.45, "PBEsol": 6.13, "RPBE": 5.46, "HSE06": 6.42}, "the_methods": "agree that it costs energy", "spread_eV": 0.99, "spread_%_of_r²SCAN's": 15.8, "moments_in_r²SCAN_μB": {"free SiF": 1, "the slab that is left": 0.0}, "note": "A level of the slab's is partly filled, by the smearing or at only some k-points, so its moment isn't an isolated vacancy's."}, "trials_in_r²SCAN": [{"kick_eV": 8.02, "outcome": "SiF comes clear, but would fall back", "after_fs": 192, "steps_calculated": 75, "highest_rise_of_the_group's_centre_Å": 4.32, "kinetic_energy_along_the_normal_eV": 0.15, "binding_that_remains_eV": 0.22, "spare_eV": -0.15, "gained_by_changes_of_spin_state_eV": 0.01, "drift_of_the_total_energy_%_of_the_kick": 1.6}, {"kick_eV": 8.461, "outcome": "SiF leaves", "after_fs": 146, "steps_calculated": 69, "highest_rise_of_the_group's_centre_Å": 4.35, "kinetic_energy_along_the_normal_eV": 0.73, "binding_that_remains_eV": 0.34, "spare_eV": 0.31, "gained_by_changes_of_spin_state_eV": 0.04, "drift_of_the_total_energy_%_of_the_kick": 1.4}, {"kick_eV": 9.091, "outcome": "SiF leaves", "after_fs": 120, "steps_calculated": 64, "highest_rise_of_the_group's_centre_Å": 4.31, "drift_of_the_total_energy_%_of_the_kick": 1.0}], "the_slowest_flight_that_left": {"about": "In r²SCAN, after the kick of 8.461 eV. The rise, the kinetic energy and the pull are along the normal, for the centre of mass of the kicked atoms with any ligands that hung on them, less any that have broken away. Their moment is that within the PAW spheres, which hold only part of it.", "columns": ["fs", "rise_Å", "kinetic_energy_eV", "the_cell's_potential_energy_eV", "pull_back_eV_per_Å", "moment_μB"], "rows": [[9.01, 0.52, 7.47, 0.98, 3.46, 0.0], [18.86, 1.02, 5.33, 2.92, 4.64, 0.0], [30.74, 1.52, 3.39, 4.58, 2.26, 0.17], [45.5, 2.02, 2.54, 5.27, 1.12, 0.13], [61.26, 2.51, 2.04, 5.58, 1.09, 0.0], [81.16, 3.04, 1.48, 6.02, 0.96, 0.0], [103.52, 3.55, 1.04, 6.53, 0.77, 0.0], [129.67, 4.06, 0.82, 6.71, 0.43, 0.19]], "hardest_pull_eV_per_Å": 4.66, "at_a_rise_of_Å": 1.19, "as_SiF_comes_clear": {"angle_from_the_normal_deg": 28, "kinetic_energy_of_its_sideways_motion_eV": 0.2, "kinetic_energy_of_its_rotation_and_vibration_eV": 0.09, "kinetic_energy_of_the_slab_eV": 0.83, "largest_move_of_an_atom_of_the_slab_Å": 1.33}}, "tests_of_the_method": {"The frozen removal energy in r²SCAN on a Γ-centred 3×3 mesh": {"eV": 6.29, "difference_eV": 0.01, "difference_%": 0.2}}, "structure": {"about": "In Å, with atoms counted from 0.", "cell": [[10.872, 0.0, 0.0], [0.0, 10.872, 0.0], [0.0, 0.0, 24.4]], "symbols": ["Si", "Si", "Si", "Si", "Si", "Si", "Si", "Si", "Si", "Si", "Si", "Si", "Si", "Si", "Si", "Si", "H", "H", "H", "H", "H", "H", "H", "H", "H", "H", "H", "H", "H", "H", "H", "H", "Si", "Si", "Si", "Si", "Si", "Si", "Si", "Si", "Si", "Si", "Si", "Si", "Si", "Si", "Si", "Si", "Si", "Si", "Si", "Si", "F", "F", "F", "F", "Si", "Si", "Si", "Si", "Si", "Si", "Si", "Si", "Si", "Si", "Si", "Si", "Si", "Si", "Si", "Si", "Si", "Si", "Si", "Si", "F", "F", "F", "F"], "positions": [[5.436, 5.436, 2.928], [8.154, 8.154, 2.928], [5.436, 0.0, 2.928], [8.154, 2.718, 2.928], [0.0, 5.436, 2.928], [2.718, 8.154, 2.928], [0.0, 0.0, 2.928], [2.718, 2.718, 2.928], [9.513, 6.795, 4.287], [1.359, 9.513, 4.287], [9.513, 1.359, 4.287], [1.359, 4.077, 4.287], [4.077, 6.795, 4.287], [6.795, 9.513, 4.287], [4.077, 1.359, 4.287], [6.795, 4.077, 4.287], [4.63, 4.63, 2.006], [6.242, 6.242, 2.006], [7.348, 7.348, 2.006], [8.959, 8.959, 2.006], [4.632, 10.068, 2.0], [6.239, 0.804, 2.0], [7.35, 1.914, 2.0], [8.957, 3.522, 2.0], [0.804, 6.239, 2.0], [10.068, 4.632, 2.0], [3.522, 8.957, 2.0], [1.914, 7.35, 2.0], [0.806, 0.806, 2.006], [10.066, 10.066, 2.006], [1.912, 1.912, 2.006], [3.524, 3.524, 2.006], [8.173, 5.416, 5.643], [0.019, 8.134, 5.643], [8.134, 0.02, 5.643], [10.852, 2.738, 5.643], [1.359, 6.795, 7.069], [4.077, 9.513, 7.069], [1.359, 1.36, 6.93], [4.077, 4.077, 6.93], [0.0, 5.436, 8.46], [2.718, 8.154, 8.46], [0.0, 0.001, 8.256], [2.718, 2.719, 8.257], [4.133, 6.739, 9.727], [6.851, 9.458, 9.727], [4.021, 1.416, 9.727], [6.739, 4.134, 9.726], [3.222, 4.933, 10.926], [5.939, 7.651, 10.926], [2.214, 0.504, 10.925], [4.932, 3.223, 10.925], [2.829, 5.325, 12.437], [2.607, 0.112, 12.436], [5.324, 2.829, 12.436], [5.547, 8.043, 12.437], [13.609, -0.019, 5.643], [5.455, 2.699, 5.643], [13.57, -5.416, 5.643], [16.288, -2.698, 5.643], [6.795, 1.359, 7.069], [9.513, 4.077, 7.069], [6.795, -4.076, 6.93], [9.513, -1.358, 6.93], [5.436, 0.001, 8.46], [8.154, 2.718, 8.46], [5.436, -5.435, 8.257], [8.154, -2.717, 8.257], [9.569, 1.304, 9.727], [12.287, 4.022, 9.727], [9.457, -4.02, 9.727], [12.174, -1.302, 9.726], [8.658, -0.502, 10.926], [11.375, 2.215, 10.926], [7.65, -4.931, 10.925], [10.368, -2.213, 10.925], [8.265, -0.111, 12.437], [8.043, -5.324, 12.437], [10.76, -2.606, 12.436], [10.983, 2.607, 12.437]], "held_atoms": [0, 1, 2, 3, 4, 5, 6, 7, 8, 9, 10, 11, 12, 13, 14, 15, 16, 17, 18, 19, 20, 21, 22, 23, 24, 25, 26, 27, 28, 29, 30, 31], "kicked_atoms": [48, 52], "direction_of_the_kick": [0, 0, 1], "moves_of_over_0.2_Å_by_the_end_of_the_trial_at_8.461_eV": {"Si 43": [0.1, 0.1, 0.18], "Si 44": [-0.39, -0.27, 0.06], "Si 46": [0.12, 0.14, 0.29], "Si 47": [-0.14, -0.13, 0.3], "Si 48": [-0.06, 0.06, 4.51], "Si 49": [-0.25, -0.18, 0.06], "Si 51": [0.32, -0.32, 0.75], "F 52": [1.18, -1.2, 4.11], "F 54": [0.94, -0.94, 0.02], "Si 66": [-0.1, -0.1, 0.18], "Si 69": [0.27, 0.39, 0.06], "Si 73": [0.17, 0.25, 0.06]}}, "run_times": ["r²SCAN relaxation in VASP (80 atoms): 467 s on 32 vCPUs (AMD EPYC).", "single point in VASP (r²SCAN), 7 runs (78 to 80 atoms): 54 to 1,256 s each on 32 vCPUs (AMD EPYC).", "single points of a free atom or molecule in VASP, in several spin states (r²SCAN), 4 runs (2 atoms): 34 to 71 s each on 16 vCPUs (AMD EPYC).", "a leg of a r²SCAN trajectory in VASP, 7 runs (80 atoms): 2,167 to 4,835 s each on 32 vCPUs (AMD EPYC, Intel Xeon).", "single points in VASP (r²SCAN, r²SCAN+rVV10, PBEsol, RPBE), 2 runs (78 to 80 atoms): 137 to 353 s each on 32 vCPUs (AMD EPYC).", "single points of a free atom or molecule in VASP, in several spin states (r²SCAN, r²SCAN+rVV10, PBEsol, RPBE) (2 atoms): 61 s on 16 vCPUs (AMD EPYC).", "r²SCAN single point in VASP, with Bader's charges by critic2 (80 atoms): 83 s on 32 vCPUs (AMD EPYC).", "single points in VASP (r²SCAN, HSE06), 2 runs (78 to 80 atoms): 605 to 2,241 s each on 32 vCPUs (AMD EPYC).", "single points of a free atom or molecule in VASP, in several spin states (r²SCAN, HSE06) (2 atoms): 55 s on 16 vCPUs (Intel Xeon)."]}